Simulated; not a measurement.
{"defect": "a vacancy of O", "passivant": "N", "place": "0.5 Å into the ZnO from interface 1, ZnO(11-20) under amorphous Al₂O₃", "stack": "amorphous Al₂O₃ on ZnO(11-20)", "series": ["the passivants of one O vacancy (at O203, a vacancy of O) in a stack of amorphous Al₂O₃ on ZnO(11-20), by the passivant"], "model": "The clean cell has 253 atoms and is 11.2 × 10.4 Å in the plane. It repeats 13 Å of ZnO and 12 Å of amorphous Al₂O₃, with no vacuum. The periodic stack has 13 Å of ZnO(11-20), at its own lattice, and 12 Å of amorphous Al₂O₃, with two abrupt interfaces and no hydrogen. The glass was melted and quenched between the crystal's faces, with springs to keep the crystal whole, on the learned potential NEP89, and then annealed on the learned potential PET-MAD, while a restraint kept the layers from polarising along the normal. This one was chosen from 8 that r²SCAN relaxed, by their energies, gaps, built-in fields and odd coordinations. r²SCAN aged it by keeping whichever of 210 local disturbances lowered it without ordering the glass further, and relaxed its atoms and its period. One that lowered it by 0.3 eV, at rough settings, wasn't kept. It is one model of many possible local structures. The disorder of so small a cell leaves a built-in field of about 0.7 V/nm in the film, in HSE06, which shifts its levels with depth.", "method": "Plane-wave PAW DFT in our DFT code, with waves that fade out about a cutoff of 510 eV and end at 561, the one k-point (¼, ¼, ¼) and 0.01 eV of Gaussian smearing. The meta-GGA r²SCAN and the screened hybrid HSE06 each relaxed all the atoms, at a fixed lattice. The learned potential PET-MAD, which knows no charge, relaxed 58 starts of the bare defect and 52 with the passivant, and proposed their forms. Rough neutral single points, and then the relaxed states' orbitals, suggested which charges could be stable with the Fermi level between about 0.0 and 4.1 eV on HSE06's scale below. No charge past ±4 was tried, nor past ±2 in a cell that differs from the clean one only by an O atom or an added H. This case is an exception, as its search went on to +5. r²SCAN relaxed the likeliest forms, and any that were built by rule, with the charge +2, +1, 0, −1 or −2 when bare and +4, +3, +2, +1, 0 or −1 with the passivant. In each charge that the bare defect or the passivated one held, it also relaxed any new form among the lowest two that another learned potential found from those forms and 32 or more distortions. For the bare and the passivated defect that search had two rounds, whose starts and forms are counted together, repeats included. The second had more and other distortions, and handed up to twice as many forms to r²SCAN. At the last, one or more charges were also relaxed from the next charge's atoms. In the end, in the model of the images, one Gaussian and its dipole were replaced, unless that gave a lower energy, by three Gaussian charges of either sign, at the defect's centre and 4 Å above and below it, which add up to its own and are fitted to the far atoms' potential. The forms were then ranked again. HSE06 relaxed the lowest of them, and further starts. Each charge's lowest state was then solved again with a free spin and a search for lower electronic states. A charge counts only if it stays at the defect, and its periodic images are removed by this study's own solution of Komsa and Pasquarello's model for layered dielectrics. The single points are only of the charges that HSE06 holds. So small a cell can't show a shallow level. A layer's band edges are calculated apart, in the same functional on a k-mesh, and lined up by the potential at its inner atoms. They are the bulk material's, and lack a thin layer's confinement, though a monolayer's are those of the lone sheet. A crystal's have r²SCAN's shift from spin–orbit coupling, which nothing else has, and a glass's lie in the tails of its bands. No energy has vibrations or temperature.", "known_errors": "Against 10 measured activation energies of H₂'s reaction with dangling bonds and of the H's loss, with zero-point terms, HSE06 was 0.35 eV off on average (16% of their size). That missed our marks, but beat predicting no change between like cases. The others' mean misses were: HISS 0.36 eV (17%), r²SCAN 0.39 eV (18%). At the Si and Ge of a channel, its barriers counted from H₂ in the gas were on average 0.33 eV too low (21%), and its energies to free an H atom 0.48 eV too high (18%). Some of the measured barriers count from H₂ dissolved in the oxide, which could move that first error by 0.1 eV (6%) either way. Those are all in Si, SiGe, SiC or SiO₂, and no other material's, passivant's or step's energy was checked. r²SCAN's anharmonic X–H stretches were on average 2.6% from 12 measured ones, some of them on free surfaces. That failed our check, as it did no better between like cases than predicting no change. Against 10 measured levels of dangling bonds at Si and SiC under SiO₂, HSE06 was 0.58 eV off on average (28% of the gap). That failed our check, as it did no better between like cases than predicting no change. On Si its +1/0 levels were on average 0.31 eV too low (28%), and its 0/−1 levels 0.13 eV too high (12%). On SiC those of a C adatom over a second-layer C, which may not be the measured centre, were 2.01 eV too high (62%). Against 46 measured levels of main-group defects in bulk crystals, placed in the middle of such stacks' channels, HSE06 gave a value for 43, and was 0.13 eV off on average (7% of the gap). That missed our marks, but beat predicting no change between like cases. Against 24 measured levels of transition metals placed likewise, HSE06 was 0.18 eV off on average (13% of the gap). That passed our check. Against 9 measured levels in insulators, which are less surely assigned, HSE06 gave a value for 7, and was 0.54 eV off on average (8% of the insulator's calculated gap), mostly too low. That missed our marks, but beat predicting no change between like cases. Against 36 measured valence offsets at insulators, HSE06 was 0.73 eV off on average (36% of their size), mostly too low. That missed our marks, but beat predicting no change between like cases. HSE06's isotropic hyperfine couplings were a median of 22% from 9 measured ones. That missed our marks, but beat predicting no change between like cases. This stack's HSE06 barrier for holes from ZnO into amorphous Al₂O₃, as a mean over its interfaces, is 0.93 eV (85%) under the median of 2 laboratories' measurements. A 4×4 k-mesh moved r²SCAN's formation energies of seven defects by up to 0.03 eV (about 1%) in a stack on Si that is 12 Å wide, and a Si vacancy's by 0.18 eV (about 5%) in one of 11 Å. The search for forms had one round unless the method says two, and it can miss a lower one, above all in a glass. After one round, a harder search put some charge over 0.1 eV lower in r²SCAN in 18 of 70 random defects, by 0.55 eV on average (19% of those formation energies) and up to 1.3. After two, a third round did so in 8 of 50 others, by 0.47 eV on average (23% of those formation energies) and up to 1.0. A state with fewer than two unpaired electrons had our DFT code's light search for lower electronic states, and its standard one lowered none of 180 such states. In 139 defects, VASP's r²SCAN levels on the same structures differed by 0.02 eV on average (0.8% of the first layer's HSE06 gap). In 73 cases drawn at random, a wider search from another seed found a passivated form over 0.1 eV lower in r²SCAN for 21, by up to 3.44 eV (74% of its binding energy). In 69 cases, VASP's r²SCAN binding energy on the same structures differed by 0.03 eV on average (0.5%).", "notes": ["In HSE06 the valence band of amorphous Al₂O₃ reaches into the gap of ZnO, to 0.27 eV, so a level or a Fermi level under that lies in that band.", "With the passivant: In HSE06 these atoms have left their sites in the clean stack, by up to 3.0 Å: in charge +5, +4 and +3, Al133 and O188; in charge +2, O188. The energies and levels of such a charge include that rearrangement.", "With the passivant: In HSE06's charge +5, +4 and +3 the stack has rebonded well beyond the defect, and an atom over 5 Å away has moved by over 1 Å. Its energy and levels include that rearrangement.", "With the passivant: In HSE06 the far atoms' potential fits the model of charge +5 and +4 poorly, so its correction is less sure.", "With the passivant: In charge +4 it lies 1.5 Å into the ZnO from interface 1, ZnO(11-20) under amorphous Al₂O₃.", "With the passivant: At a level outside the gap of ZnO, one of the two charges would in time give its carrier to those bands. It stays at the defect here, since this thin cell's gap is wider or its own atoms hold it."], "conventions": "Edges, levels and orbitals count from each functional's own valence edge of ZnO, where that layer comes nearest to the bare defect. A built-in field makes that edge vary with depth, which moves any energy that changes the charge. A binding energy is what it takes to remove the passivant, and a reaction energy is negative where passivation gives energy off. An energy at an edge or at mid-gap has the Fermi level there in ZnO, and each defect in its lowest held charge. Atoms keep their numbers in the clean stack, added ones follow those, and z runs across the layers. Each near atom is at its periodic image nearest the defect, so a bond may cross the cell's edge. An IAO charge is an atom's charge in our DFT code's intrinsic atomic orbitals.", "band_edges_eV": {"HSE06": {"ZnO": {"valence": 0.0, "conduction": 2.52}, "amorphous Al₂O₃": {"valence": 0.27, "conduction": 5.71}}, "HISS": {"ZnO": {"valence": 0.0, "conduction": 3.44}, "amorphous Al₂O₃": {"valence": 0.19, "conduction": 6.7}}, "TASK": {"ZnO": {"valence": 0.0, "conduction": 2.21}, "amorphous Al₂O₃": {"valence": 0.07, "conduction": 6.18}}, "r²SCAN": {"ZnO": {"valence": 0.0, "conduction": 1.24}, "amorphous Al₂O₃": {"valence": 0.16, "conduction": 4.53}}, "G₀W₀ from HSE06, in the bulk crystal, on HSE06's scale, with no like correction to the defect's levels": {"known_error": "G₀W₀'s edges aren't shown to be better than the hybrids'. It has no vertex terms or vibrations, its gap of Si is 1.41 eV, or 26% over the 1.12 measured at room temperature, and a start from r²SCAN made seven crystals' gaps 6 to 15% narrower.", "ZnO": {"valence": -1.18, "conduction": 2.63}}}, "binding_energy_eV": {"against a free N atom": {"with both in charge +2": {"HSE06": 2.79, "HISS": 2.69, "r²SCAN": 2.79}, "with both in charge +1": {"HSE06": 3.54, "HISS": 3.46, "r²SCAN": 3.61}, "with both in charge 0": {"HSE06": 4.42, "HISS": 4.53, "r²SCAN": 4.72}, "at the valence edge": {"HSE06": 4.63, "HISS": 5.61, "r²SCAN": 2.79}, "at mid-gap": {"HSE06": 3.03, "HISS": 2.7, "r²SCAN": 4.14}, "at the conduction edge": {"HSE06": 5.9, "HISS": 6.37, "r²SCAN": 5.68}}}, "reaction_energy_at_mid-gap_eV": {"exchanging atoms with N₂ molecules": {"HSE06": 1.87, "HISS": 1.99}, "from NH₃, giving off 3/2 H₂": {"HSE06": 2.98, "HISS": 3.21, "r²SCAN": 1.64}}, "effect on the gap of ZnO": {"bare, it has a deep level in the gap; with the passivant, it has a deep level in the gap, though the search didn't reach charge +7, which may be lower": ["HSE06", "HISS", "TASK", "r²SCAN"]}, "lowest_held_charges_as_the_Fermi_level_rises_through_that_gap": {"bare": {"HSE06": ["+2", "0"], "HISS": ["+2", "0"], "TASK": ["+2", "0"], "r²SCAN": ["+2", "0"]}, "passivated": {"HSE06": ["+5", "+3", "+2", "−1"], "HISS": ["+5", "+3", "+2", "−1"], "TASK": ["+3", "0", "−1"], "r²SCAN": ["+3", "+2", "0", "−1"]}}, "charge_transition_levels_eV": {"bare": {"+2/+1, which are never the lowest together in HSE06": {"HSE06": 2.27, "HISS": 2.89, "TASK": 1.42, "r²SCAN": 1.29}, "+2/0": {"HSE06": 2.06, "HISS": 2.69, "TASK": 1.14, "r²SCAN": 1.08}, "+1/0, which are never the lowest together in HSE06": {"HSE06": 1.86, "HISS": 2.49, "TASK": 0.87, "r²SCAN": 0.87}}, "passivated": {"+5/+4, which are never the lowest together in HSE06": {"HSE06": 1.01, "HISS": 1.44, "TASK": 0.06}, "+5/+3": {"HSE06": 0.45, "HISS": 0.8, "TASK": -0.7}, "+4/+3, which are never the lowest together in HSE06": {"HSE06": -0.11, "HISS": 0.17, "TASK": -1.45}, "+3/+2": {"HSE06": 0.93, "HISS": 1.31, "TASK": 0.33, "r²SCAN": 0.0}, "+2/+1, which are never the lowest together in HSE06": {"HSE06": 1.52, "HISS": 2.12, "TASK": 0.66, "r²SCAN": 0.47}, "+2/0": {"HSE06": 1.25, "HISS": 1.77, "TASK": 0.09, "r²SCAN": 0.12}, "+2/−1": {"HSE06": 1.18, "HISS": 1.72, "TASK": 0.14, "r²SCAN": 0.17}, "+1/0, which are never the lowest together in HSE06": {"HSE06": 0.98, "HISS": 1.42, "TASK": -0.47, "r²SCAN": -0.24}, "0/−1, which are never the lowest together in HSE06": {"HSE06": 1.04, "HISS": 1.61, "TASK": 0.23, "r²SCAN": 0.28}}}, "agreement_of_the_functionals": {"spread_of_the_binding_energy_at_mid-gap": "1.44 eV, or 48% of HSE06's binding energy", "all_give_the_reaction_with_the_elements_one_sign": true}, "bare_at_mid-gap_in_HSE06": [{"charge": "+2", "net_spin_moment_mu_B": 0, "atoms": [{"atom": "Al133", "bonds_angstrom": {"O188": 1.728, "O214": 1.742, "O194": 1.753, "O222": 1.803}, "bond_angles_degrees": [88.9, 98.2, 107.4, 109.0, 120.0, 125.4], "iao_charge": 1.26, "iao_charge_in_the_clean_stack": 1.25}, {"atom": "Zn60", "bonds_angstrom": {"O250": 1.893, "O100": 1.897, "O187": 1.93}, "bond_angles_degrees": [106.1, 114.6, 135.1], "iao_charge": 1.49, "iao_charge_in_the_clean_stack": 1.5}, {"atom": "Zn62", "bonds_angstrom": {"O114": 1.885, "O98": 1.967, "O122": 1.999, "O188": 2.103}, "bond_angles_degrees": [75.0, 94.2, 105.7, 108.1, 116.0, 143.3], "iao_charge": 1.5, "iao_charge_in_the_clean_stack": 1.49}, {"atom": "Zn52", "bonds_angstrom": {"O96": 1.886, "O105": 1.899, "O110": 1.901}, "bond_angles_degrees": [111.2, 118.6, 125.5], "iao_charge": 1.43, "iao_charge_in_the_clean_stack": 1.46}, {"atom": "Zn58", "bonds_angstrom": {"O105": 1.937, "O196": 1.962, "O229": 1.991, "O222": 2.212}, "bond_angles_degrees": [81.4, 102.1, 107.9, 110.2, 113.1, 136.1], "iao_charge": 1.5, "iao_charge_in_the_clean_stack": 1.49}, {"atom": "O188", "bonds_angstrom": {"Al133": 1.728, "Al135": 1.901, "Zn62": 2.103}, "bond_angles_degrees": [95.2, 124.6, 128.0], "iao_charge": -1.02, "iao_charge_in_the_clean_stack": -1.03}, {"atom": "Al140", "bonds_angstrom": {"O243": 1.749, "O234": 1.754, "O220": 1.759, "O123": 1.76}, "bond_angles_degrees": [88.4, 97.8, 106.5, 112.4, 115.5, 126.3], "iao_charge": 1.35, "iao_charge_in_the_clean_stack": 1.33}, {"atom": "O215", "bonds_angstrom": {"Al167": 1.816, "Al178": 1.829, "Al148": 1.842}, "bond_angles_degrees": [89.0, 93.5, 133.9], "iao_charge": -0.9, "iao_charge_in_the_clean_stack": -0.91}], "distances_across_the_defect_angstrom": {"Al133–Zn62": 3.45, "Zn62–Zn52": 3.68, "Zn60–Zn62": 3.86, "Al133–Zn52": 3.94, "Zn60–Zn52": 4.08, "Al133–Zn60": 4.26}, "new_bonds_angstrom": {"Zn58–O222": 2.21, "Zn62–O188": 2.1, "Al133–O222": 1.8, "Al178–O215": 1.83}, "broken_bonds_angstrom": {"Zn58–O188": 2.82, "Al140–O215": 2.67, "Al178–O222": 3.12}, "largest_move_of_a_host_atom_angstrom": {"within 5 Å": 0.86, "beyond": 0.86}, "localised_orbitals": [{"eV": 3.52, "spin": "both", "filling": 0.0, "share_on_the_near_atoms": 0.39, "largest_shares": {"Zn60": 0.09, "Zn62": 0.07, "Zn52": 0.04, "O188": 0.03}}], "included_correction_for_periodic_images_eV": 0.43}], "passivated_in_HSE06": [{"charge": "+5", "net_spin_moment_mu_B": 0, "atoms": [{"atom": "N254", "bonds_angstrom": {"O188": 1.217, "O250": 1.262, "Zn52": 2.146}, "bond_angles_degrees": [109.3, 114.1, 132.1], "iao_charge": 0.25}, {"atom": "Zn55", "bonds_angstrom": {"O83": 1.868, "O104": 1.899, "O109": 1.904}, "bond_angles_degrees": [117.0, 119.8, 120.7], "iao_charge": 1.42, "iao_charge_in_the_clean_stack": 1.46}, {"atom": "O250", "bonds_angstrom": {"N254": 1.262, "Zn60": 1.952, "Zn61": 2.121}, "bond_angles_degrees": [104.2, 104.4, 148.1], "iao_charge": -0.54, "iao_charge_in_the_clean_stack": -1.24}, {"atom": "Zn58", "bonds_angstrom": {"O105": 1.908, "O229": 1.971, "O196": 2.008, "O222": 2.168}, "bond_angles_degrees": [89.6, 103.2, 104.0, 109.5, 113.4, 132.0], "iao_charge": 1.5, "iao_charge_in_the_clean_stack": 1.49}, {"atom": "O188", "bonds_angstrom": {"N254": 1.217, "Zn62": 2.104}, "bond_angles_degrees": [126.9], "iao_charge": -0.41, "iao_charge_in_the_clean_stack": -1.03}, {"atom": "Al133", "bonds_angstrom": {"O214": 1.729, "O194": 1.779, "O246": 1.805, "O222": 1.81}, "bond_angles_degrees": [86.3, 89.2, 106.4, 109.0, 109.1, 152.1], "iao_charge": 1.32, "iao_charge_in_the_clean_stack": 1.25}, {"atom": "Al135", "bonds_angstrom": {"O195": 1.79, "O184": 1.83, "O227": 1.852, "O114": 1.863, "O218": 2.21}, "iao_charge": 1.27, "iao_charge_in_the_clean_stack": 1.22}, {"atom": "Al140", "bonds_angstrom": {"O123": 1.761, "O220": 1.773, "O243": 1.795, "O234": 1.795}, "bond_angles_degrees": [85.1, 98.0, 104.2, 108.0, 116.5, 133.2], "iao_charge": 1.34, "iao_charge_in_the_clean_stack": 1.33}], "new_bonds_angstrom": {"Zn52–N254": 2.15, "Zn58–O222": 2.17, "Zn60–O128": 2.14, "Zn62–O188": 2.1, "O118–Al159": 1.99, "O126–Al163": 2.01, "Al130–O210": 2.09, "Al133–O222": 1.81, "Al133–O246": 1.81, "Al135–O218": 2.21, "Al141–O231": 1.95, "Al147–O216": 2.08, "Al148–O221": 1.97, "Al150–O224": 1.83, "Al162–O183": 2.09, "Al170–O185": 1.97, "Al178–O215": 1.8, "O188–N254": 1.22, "O250–N254": 1.26}, "broken_bonds_angstrom": {"Zn55–O250": 3.38, "Zn58–O188": 4.22, "Al133–O188": 3.24, "Al135–O188": 4.52, "Al140–O215": 2.61, "Al150–O250": 3.69, "Al152–O246": 2.64, "Al153–O231": 3.11, "Al159–O185": 2.73, "Al178–O222": 3.38}, "largest_move_of_a_host_atom_angstrom": {"within 5 Å": 2.84, "beyond": 1.18}, "localised_orbitals": [{"eV": 1.43, "spin": "both", "filling": 0.0, "share_on_the_near_atoms": 0.97, "largest_shares": {"N254": 0.46, "O188": 0.24, "O250": 0.17}}], "included_correction_for_periodic_images_eV": 2.5}, {"charge": "+4", "net_spin_moment_mu_B": 1, "atoms": [{"atom": "N254", "bonds_angstrom": {"O100": 1.332, "O188": 1.348, "Zn52": 2.033}, "bond_angles_degrees": [114.6, 118.8, 126.6], "iao_charge": -0.07}, {"atom": "Zn50", "bonds_angstrom": {"O94": 1.875, "O109": 1.893, "O229": 1.981}, "bond_angles_degrees": [113.2, 118.4, 121.2], "iao_charge": 1.45, "iao_charge_in_the_clean_stack": 1.46}, {"atom": "O100", "bonds_angstrom": {"N254": 1.332, "Zn56": 2.154, "Zn42": 2.17}, "bond_angles_degrees": [103.4, 108.6, 118.5], "iao_charge": -0.69, "iao_charge_in_the_clean_stack": -1.44}, {"atom": "Zn58", "bonds_angstrom": {"O105": 1.914, "O196": 2.03, "O229": 2.049, "O222": 2.055}, "bond_angles_degrees": [95.0, 101.5, 103.6, 107.6, 110.8, 133.3], "iao_charge": 1.5, "iao_charge_in_the_clean_stack": 1.49}, {"atom": "O188", "bonds_angstrom": {"N254": 1.348, "Zn60": 2.049, "Zn62": 2.067}, "bond_angles_degrees": [95.0, 99.2, 149.9], "iao_charge": -0.69, "iao_charge_in_the_clean_stack": -1.03}, {"atom": "Zn60", "bonds_angstrom": {"O250": 1.924, "O187": 2.002, "O188": 2.049, "O206": 2.15}, "bond_angles_degrees": [82.2, 89.5, 105.3, 118.8, 130.8, 136.1], "iao_charge": 1.53, "iao_charge_in_the_clean_stack": 1.5}, {"atom": "Al133", "bonds_angstrom": {"O214": 1.737, "O194": 1.77, "O222": 1.788, "O246": 1.832}, "bond_angles_degrees": [88.5, 90.7, 105.4, 105.6, 112.0, 152.1], "iao_charge": 1.29, "iao_charge_in_the_clean_stack": 1.25}, {"atom": "Al135", "bonds_angstrom": {"O195": 1.788, "O184": 1.826, "O114": 1.854, "O227": 1.859, "O218": 2.238}, "iao_charge": 1.28, "iao_charge_in_the_clean_stack": 1.22}], "new_bonds_angstrom": {"Zn52–N254": 2.03, "Zn58–O222": 2.05, "Zn60–O188": 2.05, "Zn60–O206": 2.15, "Zn62–O188": 2.07, "O100–N254": 1.33, "O118–Al159": 2.0, "O126–Al163": 2.05, "Al130–O210": 2.09, "Al133–O222": 1.79, "Al133–O246": 1.83, "Al135–O218": 2.24, "Al141–O231": 1.95, "Al147–O216": 2.07, "Al148–O221": 1.95, "Al150–O224": 1.85, "Al162–O183": 2.09, "Al170–O185": 1.99, "Al178–O215": 1.8, "O188–N254": 1.35}, "broken_bonds_angstrom": {"Zn50–O100": 3.28, "Zn58–O188": 4.26, "Zn60–O100": 2.85, "Al133–O188": 3.23, "Al135–O188": 4.7, "Al140–O215": 2.6, "Al150–O250": 2.74, "Al152–O222": 2.46, "Al152–O246": 2.66, "Al153–O231": 3.1, "Al159–O185": 2.69, "Al178–O222": 3.34}, "largest_move_of_a_host_atom_angstrom": {"within 5 Å": 3.04, "beyond": 1.15}, "hirshfeld_spins": {"N254": 0.56, "O100": 0.19, "O188": 0.13}, "hyperfine_couplings_MHz": [{"atom": "N254", "isotope": "N-14", "isotropic": 46.5, "principal_values": [6.4, 7.5, 125.7]}, {"atom": "O100", "isotope": "O-17", "isotropic": -24.2, "principal_values": [-91.7, 8.2, 11.0]}, {"atom": "O188", "isotope": "O-17", "isotropic": -14.3, "principal_values": [-61.4, 7.7, 10.7]}, {"atom": "Zn60", "isotope": "Zn-67", "isotropic": 24.4, "principal_values": [22.9, 23.4, 27.0]}], "localised_orbitals": [{"eV": -0.09, "spin": "up", "filling": 1.0, "share_on_the_near_atoms": 0.95, "largest_shares": {"N254": 0.42, "O100": 0.23, "O188": 0.17}}, {"eV": 3.28, "spin": "down", "filling": 0.0, "share_on_the_near_atoms": 0.59, "largest_shares": {"N254": 0.31, "O100": 0.1, "O188": 0.07}}], "included_correction_for_periodic_images_eV": 1.5}, {"charge": "+3", "net_spin_moment_mu_B": 2, "atoms": [{"atom": "N254", "bonds_angstrom": {"O188": 1.231, "Zn60": 2.152, "Zn52": 2.255, "Zn62": 2.288}, "bond_angles_degrees": [88.1, 106.4, 110.6, 110.7, 112.8, 125.8], "iao_charge": -0.42}, {"atom": "O188", "bonds_angstrom": {"N254": 1.231, "Al133": 2.044}, "bond_angles_degrees": [135.9], "iao_charge": -0.21, "iao_charge_in_the_clean_stack": -1.03}, {"atom": "Zn58", "bonds_angstrom": {"O105": 1.925, "O229": 1.989, "O196": 2.013, "O222": 2.082}, "bond_angles_degrees": [93.0, 105.9, 106.0, 107.8, 114.0, 126.5], "iao_charge": 1.5, "iao_charge_in_the_clean_stack": 1.49}, {"atom": "Al135", "bonds_angstrom": {"O195": 1.776, "O184": 1.827, "O227": 1.835, "O114": 1.847}, "bond_angles_degrees": [89.7, 92.2, 92.5, 101.2, 148.8, 150.1], "iao_charge": 1.28, "iao_charge_in_the_clean_stack": 1.22}, {"atom": "Al140", "bonds_angstrom": {"O243": 1.757, "O234": 1.779, "O123": 1.782, "O220": 1.787}, "bond_angles_degrees": [86.1, 94.1, 103.3, 112.3, 118.1, 127.5], "iao_charge": 1.33, "iao_charge_in_the_clean_stack": 1.33}, {"atom": "O215", "bonds_angstrom": {"Al178": 1.829, "Al167": 1.837, "Al148": 1.892}, "bond_angles_degrees": [88.4, 92.1, 125.2], "iao_charge": -0.88, "iao_charge_in_the_clean_stack": -0.91}, {"atom": "Al152", "bonds_angstrom": {"O194": 1.764, "O113": 1.767, "O196": 1.773, "O120": 1.854}, "bond_angles_degrees": [86.8, 101.0, 102.6, 104.2, 109.6, 147.5], "iao_charge": 1.2, "iao_charge_in_the_clean_stack": 1.2}, {"atom": "O222", "bonds_angstrom": {"Al136": 1.773, "Al133": 1.822, "Zn58": 2.082}, "bond_angles_degrees": [108.0, 123.1, 127.3], "iao_charge": -0.98, "iao_charge_in_the_clean_stack": -0.9}], "new_bonds_angstrom": {"Zn52–N254": 2.26, "Zn58–O222": 2.08, "Zn60–N254": 2.15, "Zn62–N254": 2.29, "Al130–O210": 2.27, "Al133–O222": 1.82, "Al133–O246": 1.91, "Al148–O221": 2.01, "Al170–O185": 2.04, "Al178–O215": 1.83, "O188–N254": 1.23}, "broken_bonds_angstrom": {"Zn58–O188": 3.66, "Al135–O188": 3.94, "Al140–O215": 2.37, "Al152–O222": 2.41, "Al152–O246": 2.54, "Al159–O185": 2.65, "Al178–O222": 3.31}, "largest_move_of_a_host_atom_angstrom": {"within 5 Å": 2.17, "beyond": 1.09}, "hirshfeld_spins": {"N254": 0.96, "O188": 0.68}, "hyperfine_couplings_MHz": [{"atom": "O188", "isotope": "O-17", "isotropic": -38.3, "principal_values": [-77.2, -63.4, 25.8]}, {"atom": "N254", "isotope": "N-14", "isotropic": 18.1, "principal_values": [-12.7, 30.8, 36.1]}, {"atom": "Zn60", "isotope": "Zn-67", "isotropic": 12.4, "principal_values": [8.6, 9.3, 19.4]}, {"atom": "Al133", "isotope": "Al-27", "isotropic": 8.0, "principal_values": [5.8, 6.0, 12.2]}], "localised_orbitals": [{"eV": 2.14, "spin": "down", "filling": 0.0, "share_on_the_near_atoms": 0.95, "largest_shares": {"N254": 0.4, "O188": 0.31, "Zn60": 0.08, "Zn52": 0.07}}, {"eV": 2.27, "spin": "down", "filling": 0.0, "share_on_the_near_atoms": 0.96, "largest_shares": {"N254": 0.44, "O188": 0.29}}], "included_correction_for_periodic_images_eV": 0.91}, {"charge": "+2", "net_spin_moment_mu_B": 1, "atoms": [{"atom": "N254", "bonds_angstrom": {"O188": 1.375, "Zn60": 1.956, "Zn52": 1.978}, "bond_angles_degrees": [114.9, 117.8, 127.1], "iao_charge": -0.67}, {"atom": "Zn58", "bonds_angstrom": {"O105": 1.917, "O196": 1.97, "O229": 1.978, "O222": 2.111}, "bond_angles_degrees": [87.4, 104.3, 110.7, 112.3, 114.9, 123.9], "iao_charge": 1.49, "iao_charge_in_the_clean_stack": 1.49}, {"atom": "O188", "bonds_angstrom": {"N254": 1.375, "Al133": 1.779, "Zn62": 2.044}, "bond_angles_degrees": [93.4, 113.6, 151.2], "iao_charge": -0.59, "iao_charge_in_the_clean_stack": -1.03}, {"atom": "Al135", "bonds_angstrom": {"O195": 1.781, "O227": 1.828, "O184": 1.829, "O114": 1.844, "O218": 2.224}, "iao_charge": 1.26, "iao_charge_in_the_clean_stack": 1.22}, {"atom": "Al140", "bonds_angstrom": {"O243": 1.748, "O220": 1.763, "O234": 1.775, "O123": 1.78}, "bond_angles_degrees": [87.7, 96.0, 106.6, 114.1, 115.8, 125.5], "iao_charge": 1.34, "iao_charge_in_the_clean_stack": 1.33}, {"atom": "O215", "bonds_angstrom": {"Al167": 1.82, "Al178": 1.824, "Al148": 1.868}, "bond_angles_degrees": [88.8, 93.4, 131.1], "iao_charge": -0.89, "iao_charge_in_the_clean_stack": -0.91}, {"atom": "Al159", "bonds_angstrom": {"O235": 1.762, "O217": 1.819, "O239": 1.84, "O205": 1.897, "O118": 2.064}, "iao_charge": 1.34, "iao_charge_in_the_clean_stack": 1.33}, {"atom": "O185", "bonds_angstrom": {"Al144": 1.781, "Al168": 1.881, "Al170": 2.064}, "bond_angles_degrees": [89.4, 127.4, 138.4], "iao_charge": -0.89, "iao_charge_in_the_clean_stack": -0.91}], "new_bonds_angstrom": {"Zn52–N254": 1.98, "Zn58–O222": 2.11, "Zn60–N254": 1.96, "Zn62–O188": 2.04, "Al133–O222": 1.8, "Al135–O218": 2.22, "Al148–O221": 1.98, "Al170–O185": 2.06, "Al178–O215": 1.82, "O188–N254": 1.38}, "broken_bonds_angstrom": {"Zn58–O188": 3.66, "Al135–O188": 3.85, "Al140–O215": 2.56, "Al159–O185": 2.62, "Al178–O222": 3.2}, "largest_move_of_a_host_atom_angstrom": {"within 5 Å": 2.09, "beyond": 0.93}, "hirshfeld_spins": {"N254": 0.69, "O188": 0.15}, "hyperfine_couplings_MHz": [{"atom": "N254", "isotope": "N-14", "isotropic": 37.2, "principal_values": [-5.3, -2.7, 119.4]}, {"atom": "O188", "isotope": "O-17", "isotropic": -24.3, "principal_values": [-77.1, 0.8, 3.5]}, {"atom": "Al133", "isotope": "Al-27", "isotropic": 51.2, "principal_values": [46.3, 46.9, 60.3]}, {"atom": "Zn60", "isotope": "Zn-67", "isotropic": -28.6, "principal_values": [-31.0, -28.4, -26.4]}], "localised_orbitals": [{"eV": -0.21, "spin": "up", "filling": 1.0, "share_on_the_near_atoms": 0.85, "largest_shares": {"N254": 0.34, "O188": 0.21, "Zn52": 0.07, "Zn60": 0.07}}, {"eV": 0.07, "spin": "down", "filling": 1.0, "share_on_the_near_atoms": 0.93, "largest_shares": {"N254": 0.38, "O188": 0.23, "Zn52": 0.08, "Zn60": 0.08}}, {"eV": 2.91, "spin": "down", "filling": 0.0, "share_on_the_near_atoms": 0.86, "largest_shares": {"N254": 0.55, "O188": 0.12}}], "included_correction_for_periodic_images_eV": 0.36}, {"charge": "+1", "net_spin_moment_mu_B": 0, "atoms": [{"atom": "N254", "bonds_angstrom": {"O188": 1.582, "Al133": 1.87, "Zn62": 1.975, "Zn52": 2.052}, "bond_angles_degrees": [65.3, 99.7, 103.9, 107.0, 120.1, 135.8], "iao_charge": -0.97}, {"atom": "Al140", "bonds_angstrom": {"O243": 1.743, "O220": 1.748, "O234": 1.749, "O123": 1.757}, "bond_angles_degrees": [89.6, 99.9, 107.8, 113.4, 114.3, 124.1], "iao_charge": 1.35, "iao_charge_in_the_clean_stack": 1.33}, {"atom": "O215", "bonds_angstrom": {"Al167": 1.8, "Al148": 1.834, "Al178": 1.84}, "bond_angles_degrees": [89.3, 93.7, 138.6], "iao_charge": -0.91, "iao_charge_in_the_clean_stack": -0.91}, {"atom": "Al150", "bonds_angstrom": {"O206": 1.691, "O241": 1.774, "O128": 1.794, "O224": 1.873}, "bond_angles_degrees": [96.2, 99.8, 106.0, 112.1, 115.3, 123.4], "iao_charge": 1.26, "iao_charge_in_the_clean_stack": 1.22}, {"atom": "O250", "bonds_angstrom": {"Zn60": 1.823, "Zn61": 1.87, "Zn55": 1.915}, "bond_angles_degrees": [110.4, 118.9, 121.3], "iao_charge": -1.36, "iao_charge_in_the_clean_stack": -1.24}, {"atom": "Al176", "bonds_angstrom": {"O241": 1.745, "O218": 1.747, "O240": 1.802, "O238": 1.804}, "bond_angles_degrees": [87.4, 96.9, 102.2, 107.1, 116.7, 147.1], "iao_charge": 1.24, "iao_charge_in_the_clean_stack": 1.25}, {"atom": "O207", "bonds_angstrom": {"Al170": 1.763, "Al142": 1.881, "Al175": 1.895}, "bond_angles_degrees": [94.4, 96.8, 165.4], "iao_charge": -0.9, "iao_charge_in_the_clean_stack": -0.88}, {"atom": "Al178", "bonds_angstrom": {"O198": 1.737, "O209": 1.756, "O214": 1.781, "O215": 1.84}, "bond_angles_degrees": [86.8, 89.3, 106.1, 116.8, 127.5, 128.3], "iao_charge": 1.37, "iao_charge_in_the_clean_stack": 1.35}], "new_bonds_angstrom": {"Zn52–N254": 2.05, "Zn62–N254": 1.98, "Al133–O222": 1.86, "Al133–N254": 1.87, "Al150–O224": 1.87, "Al151–O194": 2.13, "Al178–O215": 1.84, "O188–N254": 1.58}, "broken_bonds_angstrom": {"Al140–O215": 2.8, "Al150–O250": 2.84, "Al176–O207": 2.62, "Al178–O222": 2.78}, "largest_move_of_a_host_atom_angstrom": {"within 5 Å": 0.72, "beyond": 0.84}, "localised_orbitals": [{"eV": -0.19, "spin": "both", "filling": 1.0, "share_on_the_near_atoms": 0.52, "largest_shares": {"N254": 0.25, "O188": 0.06, "Zn52": 0.05, "O206": 0.05}}], "included_correction_for_periodic_images_eV": 0.06}, {"charge": "0", "net_spin_moment_mu_B": 1, "atoms": [{"atom": "N254", "bonds_angstrom": {"Al133": 1.898, "Zn60": 1.953, "Zn62": 1.971, "Zn52": 2.293}, "bond_angles_degrees": [94.7, 100.3, 103.6, 109.9, 115.2, 126.3], "iao_charge": -1.17}], "new_bonds_angstrom": {"Zn52–N254": 2.29, "Zn60–N254": 1.95, "Zn62–N254": 1.97, "Al133–N254": 1.9}, "largest_move_of_a_host_atom_angstrom": {"within 5 Å": 0.1, "beyond": 0.04}, "hirshfeld_spins": {"N254": 0.67}, "hyperfine_couplings_MHz": [{"atom": "N254", "isotope": "N-14", "isotropic": 20.0, "principal_values": [-14.8, -14.2, 88.8]}, {"atom": "Al133", "isotope": "Al-27", "isotropic": -28.2, "principal_values": [-29.9, -29.4, -25.4]}, {"atom": "Zn60", "isotope": "Zn-67", "isotropic": -20.0, "principal_values": [-25.4, -20.1, -14.5]}, {"atom": "O194", "isotope": "O-17", "isotropic": -7.1, "principal_values": [-17.9, -1.8, -1.7]}], "localised_orbitals": [{"eV": 1.82, "spin": "down", "filling": 0.0, "share_on_the_near_atoms": 0.94, "largest_shares": {"N254": 0.58, "Zn52": 0.09}}], "included_correction_for_periodic_images_eV": 0.0}, {"charge": "−1", "net_spin_moment_mu_B": 0, "atoms": [{"atom": "N254", "bonds_angstrom": {"Al133": 1.825, "Zn60": 1.914, "Zn62": 1.923, "Zn52": 1.971}, "bond_angles_degrees": [101.7, 104.5, 106.2, 109.7, 110.7, 121.8], "iao_charge": -1.61}], "new_bonds_angstrom": {"Zn52–N254": 1.97, "Zn60–N254": 1.91, "Zn62–N254": 1.92, "Al133–N254": 1.82}, "largest_move_of_a_host_atom_angstrom": {"within 5 Å": 0.21, "beyond": 0.13}, "localised_orbitals": [{"eV": 0.24, "spin": "both", "filling": 1.0, "largest_shares": {"N254": 0.23, "O98": 0.07, "O114": 0.05, "O96": 0.05}}, {"eV": 0.52, "spin": "both", "filling": 1.0, "share_on_the_near_atoms": 0.88, "largest_shares": {"N254": 0.42, "Zn60": 0.1, "Zn62": 0.08}}, {"eV": 0.58, "spin": "both", "filling": 1.0, "share_on_the_near_atoms": 0.89, "largest_shares": {"N254": 0.45, "Zn52": 0.09, "Zn62": 0.08}}], "included_correction_for_periodic_images_eV": 0.11, "near_atoms_angstrom": {"N254": [0.08, 0.01, -0.11], "Al133": [1.17, 0.53, 1.26], "Zn60": [-1.72, 0.64, -0.25], "Zn62": [0.15, -1.9, -0.31], "Zn52": [0.95, 0.62, -1.77], "O194": [1.4, 2.26, 0.93], "O188": [2.67, -0.48, 1.05], "Zn61": [0.14, 3.12, -0.26], "O122": [-1.78, -2.59, -0.25], "O187": [-2.96, -0.29, 1.07], "O214": [0.88, 0.33, 3.04], "O250": [-1.76, 2.7, -0.39], "O114": [1.38, -2.92, 0.78], "O100": [-2.74, 0.08, -1.91], "O98": [1.01, -2.6, -2.02], "O110": [1.04, 2.63, -1.97], "O105": [2.9, 0.02, -1.9]}}], "higher_forms_with_the_passivant": {"charge +3": {"r²SCAN": [{"eV_higher": 0.9, "net_spin_moment_mu_B": 0, "new_bonds_angstrom": {"Zn52–N254": 2.05, "Zn58–O222": 2.06, "Zn60–N254": 2.23, "Zn62–N254": 2.05, "Al133–O222": 1.84, "Al133–O246": 1.95, "Al148–O221": 2.04, "Al170–O185": 2.05, "Al178–O215": 1.84, "O188–N254": 1.28}, "broken_bonds_angstrom": {"Zn58–O188": 3.85, "Al135–O188": 4.03, "Al152–O222": 2.51, "Al152–O246": 2.57, "Al159–O185": 2.65, "Al178–O222": 3.3}}]}, "charge +2": {"HSE06": [{"eV_higher": 0.74, "net_spin_moment_mu_B": 1, "new_bonds_angstrom": {"Zn62–N254": 1.99, "Al133–O222": 1.85, "Al133–N254": 1.91, "Al150–O224": 1.87, "Al178–O215": 1.83, "O188–N254": 1.39}, "broken_bonds_angstrom": {"Zn58–O188": 2.66, "Al140–O215": 2.67, "Al150–O250": 2.9, "Al176–O207": 2.44, "Al178–O222": 3.08}}]}, "charge +1": {"HSE06": [{"eV_higher": 0.46, "net_spin_moment_mu_B": 0, "new_bonds_angstrom": {"Zn52–N254": 1.93, "Zn58–O222": 2.12, "Zn60–N254": 1.92, "Zn62–O188": 2.17, "Zn62–N254": 1.97, "Al133–O222": 1.83, "Al148–O221": 2.05, "Al170–O185": 2.18, "Al178–O215": 1.83, "O188–N254": 1.48}, "broken_bonds_angstrom": {"Zn58–O188": 3.82, "Al135–O188": 3.74, "Al140–O215": 2.52, "Al159–O185": 2.49, "Al178–O222": 3.22}}], "r²SCAN": [{"eV_higher": 0.2, "net_spin_moment_mu_B": 0, "new_bonds_angstrom": {"Zn52–N254": 1.98, "Zn60–N254": 1.97, "Zn62–N254": 1.95, "Al133–N254": 1.88, "Al150–O224": 1.87, "Al178–O215": 2.07}, "broken_bonds_angstrom": {"Al140–O215": 2.72, "Al150–O250": 2.91, "Al176–O207": 2.61}}, {"eV_higher": 0.55, "net_spin_moment_mu_B": 0, "new_bonds_angstrom": {"Zn52–N254": 1.92, "Zn58–O222": 2.12, "Zn60–N254": 1.91, "Zn62–O188": 2.17, "Zn62–N254": 1.97, "Al133–O222": 1.83, "Al148–O221": 2.05, "Al170–O185": 2.15, "Al178–O215": 1.84, "O188–N254": 1.52}, "broken_bonds_angstrom": {"Zn58–O188": 3.88, "Al135–O188": 3.75, "Al140–O215": 2.48, "Al159–O185": 2.54, "Al178–O222": 3.23}}]}, "charge 0": {"r²SCAN": [{"eV_higher": 0.09, "net_spin_moment_mu_B": 1, "new_bonds_angstrom": {"Zn52–N254": 1.99, "Zn60–N254": 1.99, "Zn62–N254": 1.97, "Al133–N254": 1.88, "Al150–O224": 1.87, "Al178–O215": 2.07}, "broken_bonds_angstrom": {"Al140–O215": 2.72, "Al150–O250": 2.9, "Al176–O207": 2.64}}, {"eV_higher": 0.91, "net_spin_moment_mu_B": 1, "new_bonds_angstrom": {"Zn52–N254": 2.14, "Zn60–N254": 1.98, "Zn62–N254": 1.97, "Al133–O206": 1.92, "Al133–N254": 1.9, "Al136–O188": 1.9}, "broken_bonds_angstrom": {"Al133–O188": 3.23}}]}, "charge −1": {"r²SCAN": [{"eV_higher": 0.89, "net_spin_moment_mu_B": 0, "new_bonds_angstrom": {"Zn52–N254": 1.99, "Zn60–N254": 1.92, "Zn62–N254": 1.94, "Al133–O206": 2.0, "Al133–N254": 1.83, "Al136–O188": 1.89}, "broken_bonds_angstrom": {"Al133–O188": 3.15}}]}}, "charges_tried_and_not_held_with_the_passivant": {"r²SCAN": {"+4": "a hole lay in the stack's own filled states, wholly or in part"}}, "run_times": ["r²SCAN relaxation in our DFT code (253 atoms): 73 s on 16 vCPUs (AMD EPYC).", "search of the defect's forms with the learned potential PET-MAD, 4 runs (252 to 253 atoms): 145 to 309 s each on 16 vCPUs (AMD EPYC, Intel Xeon).", "r²SCAN single point with a search for lower states in our DFT code, 2 runs (253 atoms): 106 to 245 s each on 16 vCPUs (AMD EPYC, AMD EPYC 9755).", "r²SCAN rough single points on the proposed forms in our DFT code, 6 runs (252 to 253 atoms): 23 to 228 s each on 16 vCPUs (AMD EPYC, Intel Xeon).", "r²SCAN relaxation in our DFT code, 55 runs (252 to 253 atoms): 10 to 64 s each on one H100.", "relaxations with a learned potential, and not DFT, 12 runs (252 to 253 atoms): 7 to 29 s each on one shared H100.", "r²SCAN single point with a search for lower states in our DFT code, 7 runs (252 to 253 atoms): 11 to 20 s each on one H100.", "HSE06 relaxation in our DFT code (253 atoms): 286 s on 16 vCPUs (AMD EPYC).", "HSE06 single point with a search for lower states in our DFT code (253 atoms): 45 s on one H200.", "HSE06 relaxation in our DFT code, 19 runs (252 to 253 atoms): 13 to 82 s each on one H100.", "HSE06 single point with a search for lower states in our DFT code, 13 runs (252 to 253 atoms): 33 to 151 s each on one H100.", "HISS single point with a search for lower states in our DFT code, 10 runs (252 to 253 atoms): 46 to 135 s each on one H100.", "HISS single point with a search for lower states in our DFT code (253 atoms): 56 s on one H200.", "TASK single point with a search for lower states in our DFT code, 10 runs (252 to 253 atoms): 11 to 30 s each on one H100.", "TASK single point with a search for lower states in our DFT code (253 atoms): 144 s on 16 vCPUs (AMD EPYC)."]}